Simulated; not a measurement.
{"formula": "CsAuI2Br", "space_group": "I4/mmm", "property": "refractive index and optical absorption", "method": {"name": "r²SCAN+rVV10 by independent particles, moved to HSE06's gap, without excitons, local fields, phonons or spin–orbit coupling", "program": "dft", "known_error": "In our tests on 54 crystals with direct gaps over 1.2 eV, it missed the refractive index measured below the gap by 3% on average, while Abbe numbers were about a quarter too high, and absorption near the edge was often only half the measured."}, "notes": ["If p, d or f levels of Au and I form a band edge, spin–orbit coupling mixes them, which can shrink the spread between polarisations.", "Coordinates of k are in the reciprocal axes of the conventional cell."], "caution": "Some of these results are doubtful; see the notes after them.", "structure": {"cell": {"a": 8.154, "c": 11.45}, "sites": [["Cs", "4d", 0, 0.5, 0.25], ["Au", "2a", 0, 0, 0], ["Au", "2b", 0, 0, 0.5], ["I", "8h", 0.2324, 0.2324, 0], ["Br", "4e", 0, 0, 0.2854]], "relaxed_in": "r²SCAN+rVV10", "starting_structure": "a calculated one, made by putting other elements into a structure from the Materials Project or the Crystallography Open Database and relaxing it with the learned potential PET-OMat"}, "values": {"refractive_index_at_long_wavelengths": 3.32, "electronic_permittivity": 11.7, "refractive_index_at_589_nm": 1.41, "refractive_index_at_589_nm_by_polarisation": {"across c": 0.91, "along c": 2.42}, "birefringence_at_long_wavelengths": 1.741, "birefringence_at_589_nm": 1.518, "abbe_number": null, "onset_of_direct_absorption_at_1_per_μm_eV": 0.79, "onset_above_band_gap_eV": 0.03, "onset_of_direct_absorption_at_10_per_μm_eV": 0.87, "direct_absorption_at_589_nm_per_μm": 31, "efficiency_of_an_ideal_solar_cell_0.5_μm_thick_by_direct_absorption_percent": 24.3}, "ground_state": {"method": "r²SCAN+rVV10", "program": "dft", "energy_above_hull_meV_per_atom": 0, "magnetic_order": "none"}, "notes_on_the_results": {"notes": ["Every transition is moved up by 0.25 eV, which makes the least direct gap 0.79 eV, as in HSE06. The band gap in HSE06 is 0.76 eV, and without phonons nothing is absorbed between the two.", "The transition across r²SCAN+rVV10's least direct gap, at a point near k = (0.47, 0, 0.04), is allowed: its Kane energy 2|p|²/m is 3.44 eV, as a mean over polarisations (5.2 across c and 0.00 along c).", "Some polarisation reaches 1 per μm at 0.79 eV, and at 1.53 eV all of them do, a spread of 0.73 eV. By axis, it is first reached at 0.79 eV across c and 1.53 eV along c.", "Up to 8 eV, the mean ε₂, smoothed by 0.1 eV, has peaks of 18 at 1.5 eV, 3.5 at 3.0 eV and 5.2 at 7.1 eV.", "Light of 589 nm lies above the direct gap, so the index there is the real part of a complex one, which we haven't tested and which can change fast with the wavelength. The mean index rises by 0.0459 from 656 to 486 nm, for an Abbe number of 8.9, which doesn't count, since the crystal absorbs at or near those wavelengths.", "The mean indices, the absorption, its onsets and the efficiency are from n and k averaged over the three principal polarisations, whose permittivities are the eigenvalues of the complex tensor. The electronic permittivity is the mean of those eigenvalues in the static limit, and so needn't be the mean index squared. At 589 nm the three polarisations have indices of 0.91, 0.91 and 2.42, and coefficients 4πk/λ of 45, 45 and 3.6 per μm. Where the polarisations differ much, a real film or powder can be far from their mean, depending on its grains' size and orientation. Strong transitions at lower photon energies push at least one polarisation's ε₁ near or below zero there. Local fields and those transitions' lifetimes would move and weaken that resonance, so the values at this wavelength are only rough.", "Sunlight (AM1.5G) offers 56.9 mA/cm² above the band gap of 0.76 eV, of which a film 500 nm thick on a mirror, with no reflection at its front, absorbs 54.8. With only the radiative loss of a perfect absorber with that gap, a film's efficiency would be 24.3%.", "Where absorption is strong near so narrow a direct gap, a small error in that gap changes the index greatly, even at long wavelengths. So the index, the permittivity and any birefringence may be far off.", "Spin–orbit coupling, which is left out, narrows the least direct gap by 0.05 eV, and may move the onsets by as much.", "The onsets share the error of HSE06's gap. In our one test on a compound with trivalent Cu, Ag or Au, the mixed-valent AgO, HSE06's gap was a few tenths of an eV narrower than the measured one. But that measurement is probably of its wider, direct gap, so the test may show no error. HSE06 often overstates other metals' gaps between d levels.", "The remaining notes are on the crystal's structure and ground state.", "In our tests on compounds of Rh, Ir, Pd, Pt or Au with oxygen or a halogen, so narrow a gap in r²SCAN+rVV10 was typically 45 to 65% narrower than HSE06's, which may itself be too wide."]}, "run_times": {"this_property": ["HSE06 single point with band energies (10 atoms, 75 k-points, bands at 5 k-points): 22 s on 16 vCPUs (AMD EPYC).", "r²SCAN+rVV10 single point with independent-particle optics (10 atoms, 5×5×5 k-mesh, 134 bands, k·p interpolation between the k-points): 2.3 min on 4 vCPUs (Intel Xeon).", "r²SCAN+rVV10 single point with independent-particle optics (10 atoms, 5×5×5 k-mesh, 1 k-point for the optics, 18 empty bands): 53 s on 4 vCPUs (Intel Xeon).", "Together these used 19 vCPU-minutes."]}}